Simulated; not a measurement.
{"formula": "MgZr4Se8", "space_group": "C2/m", "property": "relaxed structure and formation energy", "method": {"name": "r²SCAN", "program": "dft", "known_error": "On compounds other than oxides and halides in our tests, it missed measured formation enthalpies by 0.06 eV per atom and volumes by 1.6% on average. Its competing phases and elements may have used any of our builds. Put on one zero, their energies agreed within 0.13 meV per atom in nine of ten, but about one magnetic run in fifty ended in another state."}, "notes": ["A learned potential took the relaxation's first steps, and DFT finished it. No distortion of lower symmetry was looked for, except any that an order of spins or orbitals brings, so the crystal may be unstable against one.", "The hull is built from a list of measured and predicted phases of these elements, in the same method. Most of those were relaxed by a learned potential and then loosely by DFT, which in a few left the potential's cell as it was.", "In our tests the cohesive energies of 22 transition metals missed by 0.4 eV per atom on average, and a compound carries its elements' errors in proportion.", "The states at the Fermi level are averaged over about 0.1 eV.", "A label such as Zr1 counts that element's sites, in the structure's order.", "Through its 6 Se, Mg shares faces with 2 Zr, and corners with 12 Zr. Through its 6 Se, Zr1 shares edges with 6 Zr, and corners with 4 Mg. Through its 6 Se, Zr2 shares a face with 1 Mg, edges with 6 Zr, and corners with 2 Mg.", "The formation energy is relative to hcp Mg, ω-Zr (lower in r²SCAN than its usual form) and trigonal Se.", "Our list of phases has no other structure of this formula, so none was compared."], "structure": {"cell": {"a": 13.04, "b": 7.549, "c": 9.178, "beta": 134.71}, "sites": [["Mg", "2a", 0, 0, 0], ["Zr", "4h", 0, 0.2588, 0.5], ["Zr", "4i", 0.2603, 0, 0.5144], ["Se", "4i", 0.0343, 0, 0.7393], ["Se", "4i", 0.4562, 0, 0.247], ["Se", "8j", 0.2094, 0.2471, 0.2494]], "relaxed_in": "r²SCAN", "before_relaxation": {"source": "a calculated one from the Alexandria database", "space_group": "C2/m", "cell": {"a": 13.04, "b": 7.54, "c": 9.237, "beta": 134.39}, "sites": [["Mg", "2a", 0, 0, 0], ["Zr", "4h", 0, 0.259, 0.5], ["Zr", "4i", 0.2582, 0, 0.5102], ["Se", "4i", 0.0365, 0, 0.7416], ["Se", "4i", 0.457, 0, 0.2472], ["Se", "8j", 0.209, 0.2493, 0.2481]]}}, "values": {"formation_energy_eV_per_atom": -1.56, "energy_above_hull_meV_per_atom": 6, "cohesive_energy_eV_per_atom": 5.0, "band_gap_eV": 0.0, "states_at_fermi_level_per_eV_per_atom": 0.38, "unenhanced_sommerfeld_coefficient_mJ_per_K2_per_mol_of_atoms": 0.9, "density_g_per_cm3": 5.28, "volume_Å3_per_atom": 24.7, "magnetic_order": "none", "dimensions_of_bonding": 3, "is_polar": false, "nearest_neighbours_Å": {"Zr–Se": 2.66, "Mg–Se": 2.72}, "neighbours": {"Mg": "6 Se (4 at 2.72 and 2 at 2.73 Å) [MgSe₆ octahedron, angles 87 to 93°]", "Zr1": "6 Se (2 at 2.68, 2 at 2.72 and 2 at 2.73 Å) [ZrSe₆ octahedron, angles 88 to 94°]", "Zr2": "6 Se at 2.66 to 2.76 Å [ZrSe₆ octahedron, angles 85 to 93°]", "Se1": "1 Mg at 2.73 Å and 3 Zr (2 at 2.73 and 1 at 2.76 Å)", "Se2": "3 Zr (1 at 2.66 and 2 at 2.68 Å)", "Se3": "3 Zr (1 at 2.70, 1 at 2.72 and 1 at 2.75 Å) and 1 Mg at 2.72 Å"}, "shortest_distances_of_other_pairs_Å": {"Mg–Zr": 3.36, "Zr–Zr": 3.64}, "lowest_mixture_of_other_formulas": [{"formula": "ZrSe2", "space_group": "P-3m1", "share_of_atoms": 0.462, "formation_energy_eV_per_atom": -1.577, "structure_is_from": "the Materials Project"}, {"formula": "Zr2Se3", "space_group": "Cc", "share_of_atoms": 0.385, "formation_energy_eV_per_atom": -1.59, "structure_is_by_analogy": true}, {"formula": "MgSe", "space_group": "P6_3mc", "share_of_atoms": 0.154, "formation_energy_eV_per_atom": -1.473, "structure_is_from": "the Materials Project"}], "energy_above_that_mixture_meV_per_atom": 6}, "notes_on_the_results": {"notes": ["The MgSe in the mixture lies 11 meV per atom below a measured form, which is in space group Fm-3m (COD 9008673).", "The relaxed crystal is itself among the listed phases, one from Alexandria.", "No lower state came from starting with parallel or opposed spins."]}, "run_times": {"relaxation_and_ground_state": ["The learned potential PET-MAD, first guess at the structure, which DFT may not use (13 atoms): 11 s on 4 vCPUs (AMD EPYC).", "r²SCAN single point, 2 runs (13 atoms): 17 s (3×3×3 k-mesh, spin-polarised) and 17 s (96 k-points, light settings) on 4 vCPUs (AMD EPYC).", "r²SCAN single point, 9 runs: from 9 s to 23 s (both of those: 13 atoms, 96 k-points, spin-polarised, light settings) on 16 vCPUs (AMD EPYC), summing to 2.4 min.", "r²SCAN relaxation (13 atoms, 5×5×5 k-mesh, 4 steps): 15 s on 16 vCPUs (AMD EPYC).", "r²SCAN single point with band energies (13 atoms, 144 k-points, bands at 220 k-points): 29 s on 16 vCPUs (AMD EPYC).", "Together these used 53 vCPU-minutes."]}}